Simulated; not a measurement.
{"formula": "Mg2ZnSe2S", "space_group": "Cmc2_1", "property": "point defect", "of": {"defect": "N on Se's site"}, "method": {"name": "r²SCAN supercell at one k-point, searched from several starting structures in PBEsol, corrected for its size, and set against HSE06's band edges", "program": "VASP 6.6.1, with our DFT code for the band edges and the permittivity, and pydefect 0.10.1 for the correction", "known_error": "Twenty-four acceptors' levels were 0.26 eV from measured ones on average, and mostly too deep, and localised holes were up to 0.8 eV too deep; formation energies were 0.5 eV off for Schottky and Frenkel pairs, nearly all in halides, and a like calculation of neutral oxygen vacancies was 0.8 eV off."}, "notes": ["Charges from +3 to −1 were calculated, in a supercell of 48 atoms whose images lie 9.6 Å apart. There, at one mean-value k-point, away from Γ, VASP relaxed 15 defect structures with PBEsol, and then, with r²SCAN, the best at each charge that the defect held. A relaxation stops, often at its first step in the second functional, once it is predicted to gain under 4 meV more in the first or 8 meV in the second, and that gain is counted. One that runs out of steps may have up to 50 meV left. The size correction (after Kumagai and Oba) uses a static permittivity of 7.2 to 7.8 by axis.", "N₂ is taken as no richer than at 1000 K and 1 bar, and all else is at 0 K.", "The remaining notes are on the crystal's structure and ground state.", "The gap in r²SCAN is typically 20 to 30% too narrow, by our tests."], "caution": "Some of these results are doubtful; see the notes after them.", "structure": {"cell": {"a": 12.335, "b": 7.063, "c": 6.575}, "sites": [["Mg", "8b", 0.1598, 0.1744, 0], ["Zn", "4a", 0, 0.3483, 0.4813], ["Se", "8b", 0.1596, 0.1752, 0.6086], ["S", "4a", 0, 0.3472, 0.1233]], "relaxed_in": "r²SCAN", "starting_structure": "a calculated one from the Alexandria database"}, "values": {"host_band_gap_eV": 3.53, "stable_charges": [0, -1], "further_charges_may_be_stable": true, "transition_levels": [{"charges": "0/-1", "above_valence_band_eV": 0.89, "below_conduction_band_eV": 2.65, "kind": "hole localised at the defect"}], "formation_energy_with_fermi_level_at_valence_band_top_eV": {"+1": 3.18, "0": 2.69, "-1": 3.57}, "formation_energy_with_fermi_level_in_mid_gap_eV": 1.81, "growth_for_these_energies": {"favours_the_defect": "most", "chemical_potentials_from_elements_at_0_K_eV": {"N": -1.03, "Se": -1.7}, "in_equilibrium_with": ["the phases into which the crystal would decompose, in its place", "N₂ gas at 1000 K and 1 bar", "elemental Zn", "solid ZnSe from the Materials Project"]}, "unpaired_electrons": {"0": 1, "-1": 0}, "capture_of_a_carrier": {"charge_before": 0, "captures": "electron", "zero_phonon_line_eV": 2.65, "relaxation_energy_eV": 0.52, "mean_phonon_energy_meV": 40, "huang_rhys_factor": 13.2, "classical_barrier_to_nonradiative_capture_eV": 2.15, "emission_peak_if_radiative_eV": 2.12, "emission_width_at_300_K_eV": 0.42}}, "ground_state": {"method": "r²SCAN", "program": "our DFT code", "energy_above_hull_meV_per_atom": 30, "magnetic_order": "none"}, "notes_on_the_results": {"notes": ["Aligned by the mean electrostatic potential, HSE06's valence-band top lies 0.38 eV below r²SCAN's, and its conduction-band bottom 0.03 eV above r²SCAN's, whose gap is 3.12 eV with the supercell's settings. Unless it is said below, a deep level stays put while those edges move, so its depth changes by that edge's shift.", "At the level (0/−1) the hole is localised on a single N (one with 3 Mg and 1 Zn neighbours). Its energy is taken from the orbital that it empties, in the distorted cell with that orbital filled, since r²SCAN would spread it out, and moves with the valence-band top from r²SCAN to HSE06. It isn't known whether the defect can turn positive, since no starting structure put a second hole into the first one's distortion.", "At a charge of −1, it has 1 Zn at 1.95 Å and 3 Mg at 2.04 Å, where Se had 1 Zn at 2.46 Å and 3 Mg at 2.57 Å. At a charge of 0 the defect has the localised hole. 64% of its orbital is on one N. The N's bond to Zn, of 1.95 Å, lengthens by 0.06 Å, and its 3 bonds to Mg, of 2.04 Å, lengthen by between 0.09 and 0.15 Å.", "At a charge of +1 it or the atoms near it can rearrange, but the best such structure that was found misses being stable by 0.49 eV where it comes nearest: it has 1 Zn at 1.87 Å and 3 Mg at 2.04 Å, where Se had 1 Zn at 2.46 Å and 3 Mg at 2.57 Å, and lies 0.3 Å off the site, and one S atom has moved 1.5 Å off its site, and two S have formed a bond of 2.13 Å.", "These energies put the crystal 30 meV per atom above its competing phases of other formulas, so it is taken as level with them, which narrows the chemical potentials' range or fixes them.", "At a charge of 0 the defect can capture an electron from the conduction-band bottom, which frees 2.65 eV. The atoms then move, by 2.1 amu^½ Å in mass-weighted distance, and give 0.52 eV to phonons, so the emission peaks at 2.12 eV. Of that relaxation, 0.15 eV is the correction for the cell's size, mostly for the ions' polarisation beyond it. The motion and its forces are only those within the cell. By the forces that set off that motion, the phonons' mean energy is 40 meV, and so the Huang–Rhys factor is 13. That makes the band 0.34 eV wide at half its height in the cold, and 0.42 eV at 300 K. The two states' parabolas cross 2.1 eV up, which is the classical barrier to capture without light. Any error in HSE06's gap passes into these energies. Stiff modes rule the phonons' mean energy, so the Huang–Rhys factor is a lower bound. In our tests in GaN, this method's emission peaks were 0.15 to 0.9 eV too low.", "Only the nearest neighbours are listed, so longer bonds may be left out. HSE06 often makes so wide a gap too narrow, by a few tenths of an eV or, in the widest, by over 2 eV, so levels may lie further from one edge or both than is given, and one just inside the true gap may be missed. The edges' error also passes into the formation energies of charged states, and of those with a shallow or localised carrier."]}, "run_times": {"this_property": ["Our DFT code, r²SCAN single point (12 atoms, 36 k-points): 10 s on 4 vCPUs (AMD EPYC).", "Our DFT code, HSE06 single point (12 atoms, 3×3×3 k-mesh): 38 s on 16 vCPUs (AMD EPYC).", "Our DFT code, r²SCAN single point with band energies (12 atoms, 64 k-points, bands at 4 k-points): 14 s on 4 vCPUs (AMD EPYC).", "Our DFT code, r²SCAN DFPT Γ-point phonons, permittivity and Born charges with their ground state (12 atoms, 36 k-points, further k-points of its own for the field's response): 40 s on 16 vCPUs (AMD EPYC).", "pydefect, finite-size charge corrections, 24 runs: 2 to 4 s each on 4 vCPUs, summing to 69 s.", "Its runs, timed or not, include those on the perfect crystal, and any on an element, but not those behind its hull of competing phases."]}}